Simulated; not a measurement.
{"formula": "Ti3NbN4", "space_group": "Pm-3m", "property": "Raman spectrum", "method": {"name": "harmonic modes at Γ, from force constants by perturbation theory in r²SCAN", "program": "The DFT code, with our own scripts for the modes and their symmetries", "known_error": "In our tests on 8 metals, half of 23 measured Raman lines were met within 2.1%, but three were 13 to 15% off."}, "notes": ["The k-points can move a metal's low modes far: in our tests a denser mesh raised one by half in one metal, and made a large imaginary one real in another."], "values": {"lines_allowed_by_symmetry": 0, "strongest_line_cm-1": null, "strongest_line_percent_of_area": null, "strongest_line_efficiency_1e-9_per_cm_per_sr": 0, "total_efficiency_1e-9_per_cm_per_sr": 0, "lines": [], "optical_modes_by_where_symmetry_allows_them": {"infrared": "5T1u", "neither Raman nor infrared": "2T2u"}}, "structure": {"cell": {"a": 4.285}, "sites": [["Ti", "3c", 0, 0.5, 0.5], ["Nb", "1a", 0, 0, 0], ["N", "1b", 0.5, 0.5, 0.5], ["N", "3d", 0.5, 0, 0]], "relaxed_in": "r²SCAN", "starting_structure": "an ordered model of a disordered alloy, made by putting other elements into a structure from the Materials Project or the Crystallography Open Database and relaxing it with the learned potential PET-OMat"}, "ground_state": {"method": "r²SCAN", "program": "dft", "energy_above_hull_meV_per_atom": 61, "magnetic_order": "none"}, "notes_on_the_results": {"notes": ["There is no first-order Raman line. Weaker scattering by pairs of phonons isn't calculated.", "A separate calculation of its harmonic spectrum, by frozen waves, found no imaginary mode at its own wavevectors."]}, "run_times": {"this_property": ["r²SCAN DFPT Γ-point phonons with their ground state (8 atoms, 1,024 k-points): 2.9 min on 16 vCPUs (AMD EPYC)."]}}